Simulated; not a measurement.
{"material": "amorphous Zn₀.₆Zr₀.₄O₁.₄ on 4H-SiC", "family": "amorphous insulators on GaN and silicon carbide", "design": {"channel": "4H-SiC", "host": "Zn", "guest": "Zr", "share": 0.4, "nitrogen": 0}, "what": "one periodic stack of amorphous Zn₀.₆Zr₀.₄O₁.₄ and 4H-SiC(0001), with two interfaces", "formula": "Zn27Zr18C120H24O75Si120", "method": "Quenched from the melt with the learned potential PET-MAD, and partly relaxed in r²SCAN with the channel's inner planes held. The barriers use this stack's line-up, HSE06 edges for the channel, and dielectric-dependent PBE0 edges for the vibrating glass. The channel is two mirrored halves, whose backs are capped with hydrogen and face each other across a gap.", "check_against_measurements": {"summary": "Barriers for holes were compared with 18 photoemission values from three groups, mostly of simple oxides on GaN. A change of insulator within one group's values was 0.63 eV off, against 1.03 eV for predicting no change, but among the metal oxides alone it was hardly better than predicting no change. Barriers for electrons failed the same check (1.6 eV off, no better than no change), and oxynitrides, the interface's own dipole and the other properties are unchecked.", "properties": {"barrier for holes": {"bar": "missed, with an error in a change of 0.63 eV, where 0.5 was allowed and predicting no change gives 1.03", "least_change_taken_as_resolved": "0.65 eV"}}, "failed": {"barrier for electrons": "an error in a change of 1.63 eV, against a bar of 0.50 and 1.60 for predicting no change"}}, "known_limit": "Against 12 measured cases on GaN and SiC, ten of this method's conduction edges were within about 0.8 eV, as often high as low. MgO's was about 3 eV too low, and that of an oxide of Al and Ti 1.5 eV too high. So a change in the barrier for electrons between insulators was no better than predicting none.", "caveats": ["By our own rule, a cell is partly crystallised if its cations' strongest Bragg peak is over half a perfect crystal's. Glassy ones have 0.15 to 0.4 of it, and some lie between.", "The hybrid's gaps of these glasses can miss those of real films by about 2 eV either way. Silica's is 9.9 eV against a measured 8.9 (Afanas'ev and Stesmans, 2000), and MgO's barriers on GaN are 2.3 eV for holes and 0.1 for electrons, against a measured 1.2 and 2.8 (Supardan and colleagues, 2019)."], "quench_ps": 13.8, "partly_crystallised": false, "strongest_bragg_peak_of_the_cations": 0.392, "barriers_ev": {"electrons": -0.438, "holes": 1.885}, "r2scan_gap_at_one_k_point_ev": 2.383, "largest_force_left_ev_angstrom": 0.286, "structure_from_learned_potential": {"lattice_angstrom": [[9.228, 5.328, 0.0], [-9.228, 5.328, 0.0], [0.0, 0.0, 45.658]], "sites_fractional": [["Si", 0.0013, 0.5013, 0.6023], ["Si", 0.1682, 0.8346, 0.599], ["Si", 0.9995, 0.9956, 0.5993], ["Si", 0.1669, 0.3343, 0.6007], ["Si", 0.3377, 0.6718, 0.6005], ["Si", 0.3301, 0.1668, 0.603], ["Si", 0.5022, 0.5025, 0.599], ["Si", 0.6703, 0.8367, 0.5989], ["Si", 0.5001, 0.0018, 0.599], ["Si", 0.6658, 0.3347, 0.6033], ["Si", 0.8284, 0.6641, 0.5992], ["Si", 0.8349, 0.1681, 0.5995], ["C", 0.1684, 0.6672, 0.5872], ["C", 0.333, 0.0034, 0.5865], ["C", 0.1659, 0.1664, 0.5875], ["C", 0.3337, 0.5019, 0.5868], ["C", 0.5023, 0.8356, 0.5859], ["C", 0.4988, 0.332, 0.5879], ["C", 0.6667, 0.6685, 0.5853], ["C", 0.8364, 0.0023, 0.5857], ["C", 0.6682, 0.1703, 0.5873], ["C", 0.8325, 0.4987, 0.5876], ["C", 0.9985, 0.8298, 0.5859], ["C", 0.0014, 0.3356, 0.5869], ["Si", 0.1667, 0.6663, 0.5454], ["Si", 0.3332, 0.0012, 0.5452], ["Si", 0.1668, 0.1668, 0.5456], ["Si", 0.3331, 0.5003, 0.5452], ["Si", 0.5001, 0.8334, 0.5448], ["Si", 0.4997, 0.3323, 0.5458], ["Si", 0.6666, 0.6669, 0.5445], ["Si", 0.834, 0.0007, 0.5447], ["Si", 0.6671, 0.1681, 0.5455], ["Si", 0.8329, 0.4991, 0.5458], ["Si", 0.9995, 0.8325, 0.5448], ["Si", 0.0003, 0.334, 0.5454], ["C", 0.1667, 0.5, 0.5314], ["C", 0.3333, 0.8333, 0.5314], ["C", 0.1667, 1.0, 0.5314], ["C", 0.3333, 0.3333, 0.5314], ["C", 0.5, 0.6667, 0.5314], ["C", 0.5, 0.1667, 0.5314], ["C", 0.6667, 0.5, 0.5314], ["C", 0.8333, 0.8333, 0.5314], ["C", 0.6667, 1.0, 0.5314], ["C", 0.8333, 0.3333, 0.5314], ["C", 0.0, 0.6667, 0.5314], ["C", 0.0, 0.1667, 0.5314], ["Si", 0.1667, 0.5, 0.4899], ["Si", 0.3333, 0.8333, 0.4899], ["Si", 0.1667, 1.0, 0.4899], ["Si", 0.3333, 0.3333, 0.4899], ["Si", 0.5, 0.6667, 0.4899], ["Si", 0.5, 0.1667, 0.4899], ["Si", 0.6667, 0.5, 0.4899], ["Si", 0.8333, 0.8333, 0.4899], ["Si", 0.6667, 1.0, 0.4899], ["Si", 0.8333, 0.3333, 0.4899], ["Si", 0.0, 0.6667, 0.4899], ["Si", 0.0, 0.1667, 0.4899], ["C", 0.1667, 0.6667, 0.4761], ["C", 0.3333, 0.0, 0.4761], ["C", 0.1667, 0.1667, 0.4761], ["C", 0.3333, 0.5, 0.4761], ["C", 0.5, 0.8333, 0.4761], ["C", 0.5, 0.3333, 0.4761], ["C", 0.6667, 0.6667, 0.4761], ["C", 0.8333, 0.0, 0.4761], ["C", 0.6667, 0.1667, 0.4761], ["C", 0.8333, 0.5, 0.4761], ["C", 0.0, 0.8333, 0.4761], ["C", 0.0, 0.3333, 0.4761], ["Si", 0.1667, 0.6667, 0.4348], ["Si", 0.3333, 0.0, 0.4348], ["Si", 0.1667, 0.1667, 0.4348], ["Si", 0.3333, 0.5, 0.4348], ["Si", 0.5, 0.8333, 0.4348], ["Si", 0.5, 0.3333, 0.4348], ["Si", 0.6667, 0.6667, 0.4348], ["Si", 0.8333, 0.0, 0.4348], ["Si", 0.6667, 0.1667, 0.4348], ["Si", 0.8333, 0.5, 0.4348], ["Si", 0.0, 0.8333, 0.4348], ["Si", 0.0, 0.3333, 0.4348], ["C", 1.0, 0.5, 0.4211], ["C", 0.1667, 0.8333, 0.4211], ["C", 0.0, 0.0, 0.4211], ["C", 0.1667, 0.3333, 0.4211], ["C", 0.3333, 0.6667, 0.4211], ["C", 0.3333, 0.1667, 0.4211], ["C", 0.5, 0.5, 0.4211], ["C", 0.6667, 0.8333, 0.4211], ["C", 0.5, 1.0, 0.4211], ["C", 0.6667, 0.3333, 0.4211], ["C", 0.8333, 0.6667, 0.4211], ["C", 0.8333, 0.1667, 0.4211], ["Si", 1.0, 0.5, 0.3796], ["Si", 0.1667, 0.8333, 0.3796], ["Si", 0.0, 0.0, 0.3796], ["Si", 0.1667, 0.3333, 0.3796], ["Si", 0.3333, 0.6667, 0.3796], ["Si", 0.3333, 0.1667, 0.3796], ["Si", 0.5, 0.5, 0.3796], ["Si", 0.6667, 0.8333, 0.3796], ["Si", 0.5, 1.0, 0.3796], ["Si", 0.6667, 0.3333, 0.3796], ["Si", 0.8333, 0.6667, 0.3796], ["Si", 0.8333, 0.1667, 0.3796], ["C", 0.1667, 0.6667, 0.3658], ["C", 0.3333, 0.0, 0.3658], ["C", 0.1667, 0.1667, 0.3658], ["C", 0.3333, 0.5, 0.3658], ["C", 0.5, 0.8333, 0.3658], ["C", 0.5, 0.3333, 0.3658], ["C", 0.6667, 0.6667, 0.3658], ["C", 0.8333, 0.0, 0.3658], ["C", 0.6667, 0.1667, 0.3658], ["C", 0.8333, 0.5, 0.3658], ["C", 0.0, 0.8333, 0.3658], ["C", 0.0, 0.3333, 0.3658], ["H", 0.1667, 0.6667, 0.3424], ["H", 0.3333, 0.0, 0.3424], ["H", 0.1667, 0.1667, 0.3424], ["H", 0.3333, 0.5, 0.3424], ["H", 0.5, 0.8333, 0.3424], ["H", 0.5, 0.3333, 0.3424], ["H", 0.6667, 0.6667, 0.3424], ["H", 0.8333, 0.0, 0.3424], ["H", 0.6667, 0.1667, 0.3424], ["H", 0.8333, 0.5, 0.3424], ["H", 0.0, 0.8333, 0.3424], ["H", 0.0, 0.3333, 0.3424], ["Si", 0.9995, 0.5012, 0.0], ["Si", 0.1649, 0.8325, 0.9998], ["Si", 0.9973, 0.9967, 0.9985], ["Si", 0.1623, 0.3325, 0.0004], ["Si", 0.3319, 0.668, 0.0002], ["Si", 0.3323, 0.1654, 0.0005], ["Si", 0.492, 0.498, 0.9979], ["Si", 0.6628, 0.8306, 0.0001], ["Si", 0.5003, 0.0015, 0.9999], ["Si", 0.67, 0.3374, 0.9993], ["Si", 0.831, 0.666, 0.9997], ["Si", 0.8274, 0.1633, 0.0005], ["C", 0.1655, 0.6672, 0.0138], ["C", 0.3324, 0.9994, 0.0136], ["C", 0.1642, 0.1646, 0.013], ["C", 0.3297, 0.4993, 0.0138], ["C", 0.4996, 0.8347, 0.0138], ["C", 0.4984, 0.3345, 0.0126], ["C", 0.6616, 0.6632, 0.0127], ["C", 0.8313, 0.9972, 0.0132], ["C", 0.6646, 0.1677, 0.0143], ["C", 0.8341, 0.5024, 0.0139], ["C", 0.998, 0.8327, 0.0137], ["C", 0.9958, 0.3318, 0.0137], ["Si", 0.1663, 0.6668, 0.055], ["Si", 0.3333, 0.9999, 0.055], ["Si", 0.1661, 0.166, 0.0548], ["Si", 0.333, 0.4999, 0.055], ["Si", 0.5002, 0.8339, 0.0551], ["Si", 0.4998, 0.3339, 0.0545], ["Si", 0.6654, 0.6656, 0.0546], ["Si", 0.8331, 0.9993, 0.0548], ["Si", 0.6663, 0.167, 0.0551], ["Si", 0.8336, 0.5005, 0.055], ["Si", 0.9996, 0.8333, 0.0549], ["Si", 0.9992, 0.3332, 0.0551], ["C", 0.1667, 0.5, 0.0688], ["C", 0.3333, 0.8333, 0.0688], ["C", 0.1667, 1.0, 0.0688], ["C", 0.3333, 0.3333, 0.0688], ["C", 0.5, 0.6667, 0.0688], ["C", 0.5, 0.1667, 0.0688], ["C", 0.6667, 0.5, 0.0688], ["C", 0.8333, 0.8333, 0.0688], ["C", 0.6667, 1.0, 0.0688], ["C", 0.8333, 0.3333, 0.0688], ["C", 0.0, 0.6667, 0.0688], ["C", 0.0, 0.1667, 0.0688], ["Si", 0.1667, 0.5, 0.1103], ["Si", 0.3333, 0.8333, 0.1103], ["Si", 0.1667, 1.0, 0.1103], ["Si", 0.3333, 0.3333, 0.1103], ["Si", 0.5, 0.6667, 0.1103], ["Si", 0.5, 0.1667, 0.1103], ["Si", 0.6667, 0.5, 0.1103], ["Si", 0.8333, 0.8333, 0.1103], ["Si", 0.6667, 1.0, 0.1103], ["Si", 0.8333, 0.3333, 0.1103], ["Si", 0.0, 0.6667, 0.1103], ["Si", 0.0, 0.1667, 0.1103], ["C", 0.1667, 0.6667, 0.1241], ["C", 0.3333, 0.0, 0.1241], ["C", 0.1667, 0.1667, 0.1241], ["C", 0.3333, 0.5, 0.1241], ["C", 0.5, 0.8333, 0.1241], ["C", 0.5, 0.3333, 0.1241], ["C", 0.6667, 0.6667, 0.1241], ["C", 0.8333, 0.0, 0.1241], ["C", 0.6667, 0.1667, 0.1241], ["C", 0.8333, 0.5, 0.1241], ["C", 0.0, 0.8333, 0.1241], ["C", 0.0, 0.3333, 0.1241], ["Si", 0.1667, 0.6667, 0.1654], ["Si", 0.3333, 0.0, 0.1654], ["Si", 0.1667, 0.1667, 0.1654], ["Si", 0.3333, 0.5, 0.1654], ["Si", 0.5, 0.8333, 0.1654], ["Si", 0.5, 0.3333, 0.1654], ["Si", 0.6667, 0.6667, 0.1654], ["Si", 0.8333, 0.0, 0.1654], ["Si", 0.6667, 0.1667, 0.1654], ["Si", 0.8333, 0.5, 0.1654], ["Si", 0.0, 0.8333, 0.1654], ["Si", 0.0, 0.3333, 0.1654], ["C", 1.0, 0.5, 0.1791], ["C", 0.1667, 0.8333, 0.1791], ["C", 0.0, 0.0, 0.1791], ["C", 0.1667, 0.3333, 0.1791], ["C", 0.3333, 0.6667, 0.1791], ["C", 0.3333, 0.1667, 0.1791], ["C", 0.5, 0.5, 0.1791], ["C", 0.6667, 0.8333, 0.1791], ["C", 0.5, 1.0, 0.1791], ["C", 0.6667, 0.3333, 0.1791], ["C", 0.8333, 0.6667, 0.1791], ["C", 0.8333, 0.1667, 0.1791], ["Si", 1.0, 0.5, 0.2206], ["Si", 0.1667, 0.8333, 0.2206], ["Si", 0.0, 0.0, 0.2206], ["Si", 0.1667, 0.3333, 0.2206], ["Si", 0.3333, 0.6667, 0.2206], ["Si", 0.3333, 0.1667, 0.2206], ["Si", 0.5, 0.5, 0.2206], ["Si", 0.6667, 0.8333, 0.2206], ["Si", 0.5, 1.0, 0.2206], ["Si", 0.6667, 0.3333, 0.2206], ["Si", 0.8333, 0.6667, 0.2206], ["Si", 0.8333, 0.1667, 0.2206], ["C", 0.1667, 0.6667, 0.2344], ["C", 0.3333, 0.0, 0.2344], ["C", 0.1667, 0.1667, 0.2344], ["C", 0.3333, 0.5, 0.2344], ["C", 0.5, 0.8333, 0.2344], ["C", 0.5, 0.3333, 0.2344], ["C", 0.6667, 0.6667, 0.2344], ["C", 0.8333, 0.0, 0.2344], ["C", 0.6667, 0.1667, 0.2344], ["C", 0.8333, 0.5, 0.2344], ["C", 0.0, 0.8333, 0.2344], ["C", 0.0, 0.3333, 0.2344], ["H", 0.1667, 0.6667, 0.2578], ["H", 0.3333, 0.0, 0.2578], ["H", 0.1667, 0.1667, 0.2578], ["H", 0.3333, 0.5, 0.2578], ["H", 0.5, 0.8333, 0.2578], ["H", 0.5, 0.3333, 0.2578], ["H", 0.6667, 0.6667, 0.2578], ["H", 0.8333, 0.0, 0.2578], ["H", 0.6667, 0.1667, 0.2578], ["H", 0.8333, 0.5, 0.2578], ["H", 0.0, 0.8333, 0.2578], ["H", 0.0, 0.3333, 0.2578], ["O", 0.2743, 0.1503, 0.7088], ["Zn", 0.9073, 0.865, 0.8308], ["O", 0.6611, 0.3431, 0.6395], ["Zn", 0.3063, 0.3283, 0.9422], ["O", 0.6479, 0.6807, 0.696], ["O", 0.6152, 0.3759, 0.7011], ["O", 0.8597, 0.602, 0.6871], ["O", 0.014, 0.2008, 0.6833], ["O", 0.0, 0.3033, 0.7597], ["O", 0.8307, 0.6713, 0.9638], ["O", 0.3552, 0.6828, 0.6369], ["O", 0.6327, 0.6721, 0.9131], ["O", 0.5202, 0.8586, 0.9101], ["O", 0.7257, 0.3964, 0.8528], ["Zn", 0.9308, 0.2033, 0.7228], ["O", 0.5743, 0.4965, 0.8162], ["O", 0.494, 0.4906, 0.7451], ["Zn", 0.6481, 0.2244, 0.6731], ["O", 0.684, 0.8511, 0.6346], ["Zn", 0.6903, 0.9557, 0.7807], ["O", 0.4691, 0.4968, 0.9616], ["O", 0.7453, 0.4652, 0.7633], ["O", 0.1633, 0.6795, 0.8627], ["O", 0.0586, 0.9612, 0.8603], ["O", 0.0703, 0.3199, 0.8591], ["Zr", 0.7682, 0.4765, 0.812], ["Zn", 0.0458, 0.4882, 0.7757], ["O", 0.7518, 0.9983, 0.7384], ["O", 0.7302, 0.1401, 0.866], ["Zr", 0.8395, 0.475, 0.7219], ["O", 0.8413, 0.1653, 0.6357], ["O", 0.6587, 0.8252, 0.9634], ["Zn", 0.7796, 0.8408, 0.7218], ["Zr", 0.7558, 0.326, 0.8896], ["O", 0.9419, 0.9087, 0.6893], ["O", 0.6786, 0.3454, 0.9642], ["Zr", 0.5551, 0.9723, 0.7216], ["O", 0.9323, 0.3069, 0.907], ["O", 0.3955, 0.2157, 0.7761], ["Zn", 0.2286, 0.2355, 0.6721], ["O", 0.9355, 0.5385, 0.9004], ["O", 0.1548, 0.8399, 0.6927], ["O", 0.8998, 0.77, 0.7443], ["O", 0.559, 0.2398, 0.9063], ["Zr", 0.4527, 0.2906, 0.7324], ["O", 0.1669, 0.8403, 0.635], ["Zr", 0.2914, 0.755, 0.8274], ["Zn", 0.1242, 0.1678, 0.8741], ["Zn", 0.859, 0.2282, 0.8325], ["O", 0.4995, 0.9172, 0.7695], ["O", 0.005, 0.5022, 0.6379], ["Zn", 0.984, 0.3202, 0.9469], ["O", 0.0569, 0.9721, 0.7976], ["O", 0.6597, 0.7594, 0.7852], ["O", 0.5307, 0.1412, 0.7413], ["O", 0.6733, 0.9557, 0.6854], ["O", 0.3428, 0.6777, 0.965], ["O", 0.2761, 0.5266, 0.9084], ["Zn", 0.205, 0.0373, 0.8288], ["Zr", 0.1725, 0.9871, 0.9346], ["Zr", 0.5668, 0.6837, 0.8228], ["O", 0.8325, 0.3053, 0.6988], ["Zr", 0.994, 0.7831, 0.6625], ["Zn", 0.3371, 0.0022, 0.6593], ["O", 0.2044, 0.2907, 0.8004], ["Zr", 0.0965, 0.9553, 0.7239], ["Zr", 0.6405, 0.5276, 0.67], ["O", 0.1638, 0.8384, 0.9641], ["O", 0.5082, 0.0104, 0.9638], ["O", 0.5115, 0.5137, 0.6346], ["O", 0.2774, 0.9679, 0.9006], ["O", 0.1521, 0.6825, 0.7933], ["Zn", 0.0997, 0.8157, 0.8798], ["Zn", 0.522, 0.1836, 0.9465], ["O", 0.9961, 0.9849, 0.9622], ["Zr", 0.0976, 0.4872, 0.8886], ["Zn", 0.6653, 0.9986, 0.9421], ["Zn", 0.3956, 0.3202, 0.8112], ["O", 0.9896, 0.9716, 0.6354], ["O", 0.2157, 0.8978, 0.7509], ["Zn", 0.4513, 0.5973, 0.716], ["O", 0.0351, 0.085, 0.7407], ["O", 0.8212, 0.1561, 0.9647], ["Zn", 0.2139, 0.7344, 0.7212], ["O", 0.3348, 0.9633, 0.8186], ["O", 0.8465, 0.0751, 0.8071], ["Zr", 0.6613, 0.9301, 0.8762], ["O", 0.3312, 0.1602, 0.9635], ["O", 0.8086, 0.9785, 0.9099], ["O", 0.8885, 0.6839, 0.8137], ["O", 0.9054, 0.3964, 0.8097], ["Zn", 0.0301, 0.7796, 0.781], ["O", 0.7286, 0.8082, 0.8514], ["O", 0.4018, 0.7538, 0.7147], ["Zr", 0.8543, 0.0138, 0.6627], ["Zn", 0.3406, 0.5153, 0.6542], ["Zr", 0.8119, 0.8154, 0.9321], ["Zn", 0.3826, 0.1662, 0.8843], ["Zn", 0.9517, 0.6188, 0.94], ["O", 0.8143, 0.6609, 0.6355], ["Zn", 0.1976, 0.4118, 0.8287], ["O", 0.4858, 0.0488, 0.6882], ["O", 0.5067, 0.8361, 0.8415], ["O", 0.0424, 0.5708, 0.7348], ["Zr", 0.0262, 0.1479, 0.7813], ["Zr", 0.4555, 0.664, 0.9316], ["O", 0.4933, 0.9977, 0.6344], ["Zn", 0.5188, 0.8544, 0.656], ["O", 0.3165, 0.158, 0.6394], ["O", 0.9893, 0.8137, 0.9155], ["O", 0.3432, 0.5932, 0.8187], ["O", 0.2221, 0.1877, 0.9115], ["Zn", 0.6897, 0.6205, 0.7615], ["O", 0.1734, 0.3411, 0.6369], ["O", 0.3187, 0.2215, 0.8497], ["O", 0.3886, 0.4341, 0.6866], ["Zn", 0.9828, 0.3452, 0.6609], ["O", 0.1526, 0.328, 0.9646], ["O", 0.0024, 0.5004, 0.9641], ["Zr", 0.3906, 0.0219, 0.7755]]}, "structure_after_r2scan": {"lattice_angstrom": [[9.228, 5.328, 0.0], [-9.228, 5.328, 0.0], [0.0, 0.0, 45.658]], "sites_fractional": [["Si", 0.0016, 0.5004, 0.6024], ["Si", 0.1691, 0.8337, 0.5991], ["Si", 0.0003, 0.9947, 0.5993], ["Si", 0.167, 0.3334, 0.6007], ["Si", 0.3382, 0.6707, 0.6008], ["Si", 0.3308, 0.1655, 0.6027], ["Si", 0.5031, 0.5011, 0.5992], ["Si", 0.6702, 0.8355, 0.5989], ["Si", 0.5003, 0.0011, 0.5988], ["Si", 0.6662, 0.3334, 0.603], ["Si", 0.829, 0.6631, 0.5994], ["Si", 0.8347, 0.1662, 0.5997], ["C", 0.1687, 0.6662, 0.5873], ["C", 0.3333, 0.0022, 0.5864], ["C", 0.1663, 0.1658, 0.5875], ["C", 0.3345, 0.5009, 0.587], ["C", 0.5023, 0.8347, 0.5859], ["C", 0.4995, 0.3313, 0.5878], ["C", 0.6672, 0.6675, 0.5855], ["C", 0.8367, 0.0011, 0.5857], ["C", 0.6686, 0.1691, 0.5872], ["C", 0.8331, 0.4981, 0.5876], ["C", 0.9992, 0.8289, 0.586], ["C", 0.0011, 0.3343, 0.5871], ["Si", 0.1669, 0.6662, 0.5455], ["Si", 0.3332, 0.0008, 0.5451], ["Si", 0.1668, 0.1667, 0.5456], ["Si", 0.3333, 0.5002, 0.5453], ["Si", 0.5001, 0.8332, 0.5449], ["Si", 0.4997, 0.3322, 0.5458], ["Si", 0.6667, 0.6668, 0.5446], ["Si", 0.8341, 0.0005, 0.5447], ["Si", 0.6673, 0.1679, 0.5454], ["Si", 0.8331, 0.499, 0.5458], ["Si", 0.9996, 0.8321, 0.5448], ["Si", 0.0001, 0.3337, 0.5455], ["C", 0.1667, 0.5, 0.5314], ["C", 0.3333, 0.8333, 0.5314], ["C", 0.1667, 1.0, 0.5314], ["C", 0.3333, 0.3333, 0.5314], ["C", 0.5, 0.6667, 0.5314], ["C", 0.5, 0.1667, 0.5314], ["C", 0.6667, 0.5, 0.5314], ["C", 0.8333, 0.8333, 0.5314], ["C", 0.6667, 1.0, 0.5314], ["C", 0.8333, 0.3333, 0.5314], ["C", 0.0, 0.6667, 0.5314], ["C", 0.0, 0.1667, 0.5314], ["Si", 0.1667, 0.5, 0.4899], ["Si", 0.3333, 0.8333, 0.4899], ["Si", 0.1667, 1.0, 0.4899], ["Si", 0.3333, 0.3333, 0.4899], ["Si", 0.5, 0.6667, 0.4899], ["Si", 0.5, 0.1667, 0.4899], ["Si", 0.6667, 0.5, 0.4899], ["Si", 0.8333, 0.8333, 0.4899], ["Si", 0.6667, 1.0, 0.4899], ["Si", 0.8333, 0.3333, 0.4899], ["Si", 0.0, 0.6667, 0.4899], ["Si", 0.0, 0.1667, 0.4899], ["C", 0.1667, 0.6667, 0.4761], ["C", 0.3333, 0.0, 0.4761], ["C", 0.1667, 0.1667, 0.4761], ["C", 0.3333, 0.5, 0.4761], ["C", 0.5, 0.8333, 0.4761], ["C", 0.5, 0.3333, 0.4761], ["C", 0.6667, 0.6667, 0.4761], ["C", 0.8333, 0.0, 0.4761], ["C", 0.6667, 0.1667, 0.4761], ["C", 0.8333, 0.5, 0.4761], ["C", 0.0, 0.8333, 0.4761], ["C", 0.0, 0.3333, 0.4761], ["Si", 0.1667, 0.6667, 0.4348], ["Si", 0.3333, 0.0, 0.4348], ["Si", 0.1667, 0.1667, 0.4348], ["Si", 0.3333, 0.5, 0.4348], ["Si", 0.5, 0.8333, 0.4348], ["Si", 0.5, 0.3333, 0.4348], ["Si", 0.6667, 0.6667, 0.4348], ["Si", 0.8333, 0.0, 0.4348], ["Si", 0.6667, 0.1667, 0.4348], ["Si", 0.8333, 0.5, 0.4348], ["Si", 0.0, 0.8333, 0.4348], ["Si", 0.0, 0.3333, 0.4348], ["C", 1.0, 0.5, 0.4211], ["C", 0.1667, 0.8333, 0.4211], ["C", 0.0, 0.0, 0.4211], ["C", 0.1667, 0.3333, 0.4211], ["C", 0.3333, 0.6667, 0.4211], ["C", 0.3333, 0.1667, 0.4211], ["C", 0.5, 0.5, 0.4211], ["C", 0.6667, 0.8333, 0.4211], ["C", 0.5, 1.0, 0.4211], ["C", 0.6667, 0.3333, 0.4211], ["C", 0.8333, 0.6667, 0.4211], ["C", 0.8333, 0.1667, 0.4211], ["Si", 1.0, 0.5, 0.3796], ["Si", 0.1667, 0.8333, 0.3796], ["Si", 0.0, 0.0, 0.3796], ["Si", 0.1667, 0.3333, 0.3796], ["Si", 0.3333, 0.6667, 0.3796], ["Si", 0.3333, 0.1667, 0.3796], ["Si", 0.5, 0.5, 0.3796], ["Si", 0.6667, 0.8333, 0.3796], ["Si", 0.5, 1.0, 0.3796], ["Si", 0.6667, 0.3333, 0.3796], ["Si", 0.8333, 0.6667, 0.3796], ["Si", 0.8333, 0.1667, 0.3796], ["C", 0.1667, 0.6667, 0.3658], ["C", 0.3333, 0.0, 0.3658], ["C", 0.1667, 0.1667, 0.3658], ["C", 0.3333, 0.5, 0.3658], ["C", 0.5, 0.8333, 0.3658], ["C", 0.5, 0.3333, 0.3658], ["C", 0.6667, 0.6667, 0.3658], ["C", 0.8333, 0.0, 0.3658], ["C", 0.6667, 0.1667, 0.3658], ["C", 0.8333, 0.5, 0.3658], ["C", 0.0, 0.8333, 0.3658], ["C", 0.0, 0.3333, 0.3658], ["H", 0.1667, 0.6667, 0.3424], ["H", 0.3333, 0.0, 0.3424], ["H", 0.1667, 0.1667, 0.3424], ["H", 0.3333, 0.5, 0.3424], ["H", 0.5, 0.8333, 0.3424], ["H", 0.5, 0.3333, 0.3424], ["H", 0.6667, 0.6667, 0.3424], ["H", 0.8333, 0.0, 0.3424], ["H", 0.6667, 0.1667, 0.3424], ["H", 0.8333, 0.5, 0.3424], ["H", 0.0, 0.8333, 0.3424], ["H", 0.0, 0.3333, 0.3424], ["Si", 1.0, 0.5, 0.0], ["Si", 0.1662, 0.8325, 0.0004], ["Si", 0.9982, 0.9966, 0.9985], ["Si", 0.1621, 0.3321, 0.0007], ["Si", 0.3332, 0.6687, 0.0], ["Si", 0.3321, 0.1652, 0.0005], ["Si", 0.4921, 0.4979, 0.9978], ["Si", 0.6644, 0.8313, 0.0], ["Si", 0.4984, 0.003, 0.0003], ["Si", 0.671, 0.3384, 0.9996], ["Si", 0.8316, 0.6663, 0.9997], ["Si", 0.8269, 0.1616, 0.0006], ["C", 0.1663, 0.6663, 0.0136], ["C", 0.332, 0.0001, 0.0142], ["C", 0.1647, 0.1649, 0.013], ["C", 0.3301, 0.4994, 0.0136], ["C", 0.5005, 0.8359, 0.0135], ["C", 0.4994, 0.3345, 0.0122], ["C", 0.662, 0.6633, 0.0125], ["C", 0.8322, 0.9971, 0.0132], ["C", 0.6651, 0.1686, 0.014], ["C", 0.8346, 0.5026, 0.0138], ["C", 0.9982, 0.8321, 0.0135], ["C", 0.9954, 0.3305, 0.0137], ["Si", 0.1665, 0.6664, 0.055], ["Si", 0.3332, 0.0001, 0.0553], ["Si", 0.166, 0.1658, 0.0548], ["Si", 0.333, 0.4999, 0.0549], ["Si", 0.5003, 0.8341, 0.055], ["Si", 0.4999, 0.3339, 0.0545], ["Si", 0.6653, 0.6656, 0.0546], ["Si", 0.8333, 0.9992, 0.0549], ["Si", 0.6664, 0.1672, 0.0551], ["Si", 0.8337, 0.5006, 0.055], ["Si", 0.9995, 0.8331, 0.0549], ["Si", 0.999, 0.3328, 0.0551], ["C", 0.1667, 0.5, 0.0688], ["C", 0.3333, 0.8333, 0.0688], ["C", 0.1667, 1.0, 0.0688], ["C", 0.3333, 0.3333, 0.0688], ["C", 0.5, 0.6667, 0.0688], ["C", 0.5, 0.1667, 0.0688], ["C", 0.6667, 0.5, 0.0688], ["C", 0.8333, 0.8333, 0.0688], ["C", 0.6667, 1.0, 0.0688], ["C", 0.8333, 0.3333, 0.0688], ["C", 0.0, 0.6667, 0.0688], ["C", 0.0, 0.1667, 0.0688], ["Si", 0.1667, 0.5, 0.1103], ["Si", 0.3333, 0.8333, 0.1103], ["Si", 0.1667, 1.0, 0.1103], ["Si", 0.3333, 0.3333, 0.1103], ["Si", 0.5, 0.6667, 0.1103], ["Si", 0.5, 0.1667, 0.1103], ["Si", 0.6667, 0.5, 0.1103], ["Si", 0.8333, 0.8333, 0.1103], ["Si", 0.6667, 1.0, 0.1103], ["Si", 0.8333, 0.3333, 0.1103], ["Si", 0.0, 0.6667, 0.1103], ["Si", 0.0, 0.1667, 0.1103], ["C", 0.1667, 0.6667, 0.1241], ["C", 0.3333, 0.0, 0.1241], ["C", 0.1667, 0.1667, 0.1241], ["C", 0.3333, 0.5, 0.1241], ["C", 0.5, 0.8333, 0.1241], ["C", 0.5, 0.3333, 0.1241], ["C", 0.6667, 0.6667, 0.1241], ["C", 0.8333, 0.0, 0.1241], ["C", 0.6667, 0.1667, 0.1241], ["C", 0.8333, 0.5, 0.1241], ["C", 0.0, 0.8333, 0.1241], ["C", 0.0, 0.3333, 0.1241], ["Si", 0.1667, 0.6667, 0.1654], ["Si", 0.3333, 0.0, 0.1654], ["Si", 0.1667, 0.1667, 0.1654], ["Si", 0.3333, 0.5, 0.1654], ["Si", 0.5, 0.8333, 0.1654], ["Si", 0.5, 0.3333, 0.1654], ["Si", 0.6667, 0.6667, 0.1654], ["Si", 0.8333, 0.0, 0.1654], ["Si", 0.6667, 0.1667, 0.1654], ["Si", 0.8333, 0.5, 0.1654], ["Si", 0.0, 0.8333, 0.1654], ["Si", 0.0, 0.3333, 0.1654], ["C", 1.0, 0.5, 0.1791], ["C", 0.1667, 0.8333, 0.1791], ["C", 0.0, 0.0, 0.1791], ["C", 0.1667, 0.3333, 0.1791], ["C", 0.3333, 0.6667, 0.1791], ["C", 0.3333, 0.1667, 0.1791], ["C", 0.5, 0.5, 0.1791], ["C", 0.6667, 0.8333, 0.1791], ["C", 0.5, 1.0, 0.1791], ["C", 0.6667, 0.3333, 0.1791], ["C", 0.8333, 0.6667, 0.1791], ["C", 0.8333, 0.1667, 0.1791], ["Si", 1.0, 0.5, 0.2206], ["Si", 0.1667, 0.8333, 0.2206], ["Si", 0.0, 0.0, 0.2206], ["Si", 0.1667, 0.3333, 0.2206], ["Si", 0.3333, 0.6667, 0.2206], ["Si", 0.3333, 0.1667, 0.2206], ["Si", 0.5, 0.5, 0.2206], ["Si", 0.6667, 0.8333, 0.2206], ["Si", 0.5, 1.0, 0.2206], ["Si", 0.6667, 0.3333, 0.2206], ["Si", 0.8333, 0.6667, 0.2206], ["Si", 0.8333, 0.1667, 0.2206], ["C", 0.1667, 0.6667, 0.2344], ["C", 0.3333, 0.0, 0.2344], ["C", 0.1667, 0.1667, 0.2344], ["C", 0.3333, 0.5, 0.2344], ["C", 0.5, 0.8333, 0.2344], ["C", 0.5, 0.3333, 0.2344], ["C", 0.6667, 0.6667, 0.2344], ["C", 0.8333, 0.0, 0.2344], ["C", 0.6667, 0.1667, 0.2344], ["C", 0.8333, 0.5, 0.2344], ["C", 0.0, 0.8333, 0.2344], ["C", 0.0, 0.3333, 0.2344], ["H", 0.1667, 0.6667, 0.2578], ["H", 0.3333, 0.0, 0.2578], ["H", 0.1667, 0.1667, 0.2578], ["H", 0.3333, 0.5, 0.2578], ["H", 0.5, 0.8333, 0.2578], ["H", 0.5, 0.3333, 0.2578], ["H", 0.6667, 0.6667, 0.2578], ["H", 0.8333, 0.0, 0.2578], ["H", 0.6667, 0.1667, 0.2578], ["H", 0.8333, 0.5, 0.2578], ["H", 0.0, 0.8333, 0.2578], ["H", 0.0, 0.3333, 0.2578], ["O", 0.2771, 0.1295, 0.7048], ["Zn", 0.917, 0.8601, 0.8301], ["O", 0.6617, 0.3394, 0.6394], ["Zn", 0.2986, 0.322, 0.9419], ["O", 0.6465, 0.663, 0.6971], ["O", 0.6138, 0.3607, 0.7003], ["O", 0.8608, 0.5907, 0.6871], ["O", 0.0166, 0.1916, 0.6831], ["O", 0.9984, 0.2905, 0.7588], ["O", 0.8279, 0.6666, 0.9634], ["O", 0.358, 0.6818, 0.6373], ["O", 0.6391, 0.6738, 0.9129], ["O", 0.5439, 0.8672, 0.9108], ["O", 0.7148, 0.3756, 0.8491], ["Zn", 0.937, 0.1918, 0.7222], ["O", 0.5883, 0.4925, 0.811], ["O", 0.486, 0.4635, 0.7449], ["Zn", 0.6497, 0.2124, 0.6719], ["O", 0.6832, 0.8492, 0.6346], ["Zn", 0.7032, 0.9499, 0.7812], ["O", 0.4685, 0.4951, 0.9612], ["O", 0.7503, 0.4586, 0.7623], ["O", 0.1533, 0.6685, 0.8652], ["O", 0.0643, 0.9598, 0.8604], ["O", 0.0632, 0.3077, 0.8609], ["Zr", 0.7823, 0.4706, 0.8097], ["Zn", 0.0623, 0.4763, 0.7759], ["O", 0.762, 0.9911, 0.7386], ["O", 0.7363, 0.1299, 0.8645], ["Zr", 0.8427, 0.4617, 0.7213], ["O", 0.8398, 0.1606, 0.6361], ["O", 0.6643, 0.8276, 0.9632], ["Zn", 0.7772, 0.8277, 0.7211], ["Zr", 0.7423, 0.3098, 0.8862], ["O", 0.9434, 0.8981, 0.6893], ["O", 0.6839, 0.3518, 0.9636], ["Zr", 0.5607, 0.9597, 0.7226], ["O", 0.927, 0.2943, 0.9078], ["O", 0.3831, 0.1884, 0.7741], ["Zn", 0.226, 0.2285, 0.6716], ["O", 0.9048, 0.5112, 0.9008], ["O", 0.1542, 0.8245, 0.6933], ["O", 0.9034, 0.7702, 0.7447], ["O", 0.5516, 0.2412, 0.9051], ["Zr", 0.4468, 0.266, 0.7304], ["O", 0.1697, 0.8392, 0.6353], ["Zr", 0.2922, 0.7327, 0.8302], ["Zn", 0.0403, 0.1072, 0.8855], ["Zn", 0.8817, 0.2257, 0.8325], ["O", 0.5118, 0.9146, 0.7703], ["O", 0.0047, 0.5007, 0.6381], ["Zn", 0.9807, 0.3128, 0.9474], ["O", 0.0679, 0.9723, 0.7984], ["O", 0.6485, 0.7451, 0.7843], ["O", 0.5248, 0.1221, 0.7408], ["O", 0.6787, 0.9413, 0.6866], ["O", 0.3483, 0.6786, 0.9647], ["O", 0.2759, 0.5234, 0.909], ["Zn", 0.2163, 0.0422, 0.8303], ["Zr", 0.1763, 0.9772, 0.9352], ["Zr", 0.5685, 0.6695, 0.8234], ["O", 0.8345, 0.2938, 0.6979], ["Zr", 0.9968, 0.7719, 0.6626], ["Zn", 0.3399, 0.0038, 0.6601], ["O", 0.2172, 0.3058, 0.7989], ["Zr", 0.0951, 0.9411, 0.7239], ["Zr", 0.6427, 0.5169, 0.6694], ["O", 0.1748, 0.8427, 0.965], ["O", 0.5017, 0.0166, 0.9642], ["O", 0.513, 0.5098, 0.635], ["O", 0.283, 0.9711, 0.9004], ["O", 0.1838, 0.6608, 0.7942], ["Zn", 0.1038, 0.8144, 0.8799], ["Zn", 0.5203, 0.1908, 0.9455], ["O", 0.9968, 0.9827, 0.9622], ["Zr", 0.0901, 0.4731, 0.8893], ["Zn", 0.6497, 0.9937, 0.9443], ["Zn", 0.408, 0.3216, 0.8044], ["O", 0.991, 0.9693, 0.6352], ["O", 0.2078, 0.8761, 0.7523], ["Zn", 0.4484, 0.5801, 0.7168], ["O", 0.0618, 0.0901, 0.7409], ["O", 0.8156, 0.1489, 0.9646], ["Zn", 0.2161, 0.7217, 0.7217], ["O", 0.3268, 0.9433, 0.8198], ["O", 0.8605, 0.0679, 0.8074], ["Zr", 0.6691, 0.9225, 0.8742], ["O", 0.3316, 0.162, 0.9634], ["O", 0.848, 0.9783, 0.9021], ["O", 0.9082, 0.6799, 0.8132], ["O", 0.9133, 0.3884, 0.8092], ["Zn", 0.0308, 0.7813, 0.7801], ["O", 0.734, 0.7952, 0.8499], ["O", 0.4052, 0.7426, 0.7167], ["Zr", 0.8565, 0.0068, 0.6622], ["Zn", 0.3426, 0.5127, 0.6541], ["Zr", 0.821, 0.8166, 0.9318], ["Zn", 0.365, 0.1724, 0.884], ["Zn", 0.861, 0.527, 0.9418], ["O", 0.8159, 0.6576, 0.6359], ["Zn", 0.2361, 0.3612, 0.8395], ["O", 0.4919, 0.0308, 0.6877], ["O", 0.517, 0.8341, 0.8404], ["O", 0.0436, 0.5579, 0.7349], ["Zr", 0.043, 0.1496, 0.7814], ["Zr", 0.4585, 0.6589, 0.9319], ["O", 0.4948, 0.9995, 0.6342], ["Zn", 0.5211, 0.8585, 0.6563], ["O", 0.3178, 0.1558, 0.6391], ["O", 0.9939, 0.817, 0.915], ["O", 0.3496, 0.5681, 0.8324], ["O", 0.2119, 0.1804, 0.9113], ["Zn", 0.6755, 0.5998, 0.7624], ["O", 0.1717, 0.3403, 0.637], ["O", 0.3342, 0.2385, 0.8463], ["O", 0.3815, 0.4242, 0.6864], ["Zn", 0.9839, 0.3393, 0.6602], ["O", 0.1511, 0.3268, 0.9649], ["O", 0.9969, 0.4924, 0.9642], ["Zr", 0.3859, 0.999, 0.7768]]}, "definitions": "The barrier for holes is the channel's valence edge less the insulator's, and that for electrons is the insulator's conduction edge less the channel's. By our own rule, the glass's valence edge passes over one filled level for every 20 anions, which in oxides usually puts it 0.2 to 0.7 eV under the highest, and with nitrogen can put it further. Its conduction edge passes over up to as many empty levels that are spread over fewer than ten atoms.", "run_times": ["r²SCAN and HSE06 on the channel's crystal (8 atoms): 8 s on 16 vCPUs (Intel Xeon).", "melt, quench and vibrations of the glass with PET-MAD, 6 runs (120 atoms): 1,782 to 2,508 s each on 4 vCPUs (AMD EPYC).", "r²SCAN relaxation of the glass in the DFT code, 6 runs (120 atoms): 256 to 1,045 s each on 16 vCPUs (Intel Xeon).", "levels of the glass in the DFT code, once with HSE06 and twice with dielectric-dependent PBE0, 6 runs (120 atoms): 547 to 1,359 s each on 16 vCPUs (Intel Xeon).", "melt and quench of the insulator on the channel with PET-MAD, 10 runs (288 atoms): 636 to 2,735 s each on 16 vCPUs (AMD EPYC, Intel Xeon).", "r²SCAN relaxation of the stack in the DFT code, 10 runs (384 atoms): 266 to 591 s each on 16 vCPUs (Intel Xeon)."]}